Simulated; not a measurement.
{"what": "The least recoil energy that knocks SiH off a surface, as in sputtering and in the ion step of plasma atomic layer etching", "surface": "Si₀.₅Ge₀.₅(100)-(2×1), with one H on each dimer atom", "kick": "It's given to the group SiH, led by its Si, 25° from the outward normal, towards one azimuth that was drawn at random from those with no atom straight ahead.", "series": "Other records change the material, its ending, the modifier, its coverage, the kicked atoms or the angle.", "method": "Born–Oppenheimer molecular dynamics in plane-wave PAW DFT, with r²SCAN in VASP, a cutoff of 400 eV and no dipole correction. It has a shifted 2×2 mesh, Gaussian smearing of 0.08 eV, whose free energy it follows, and the PAW files Ge, H and Si.", "search": "The kicked atoms are given one common velocity, and the rest start still, at 0 K. Velocity Verlet moves them on VASP's forces, with no thermostat and a time step that keeps each move under about 0.1 Å. As bonds stretch, the electrons are solved again from spin-polarised starts, and a lower state is taken. A trial near the threshold then goes back to about where that state became the lower. The energy that it still gains is added to the outward motion of the kicked atoms and their ligands. A trial ends once the leading atom has turned back, or has come clear, with whatever it carries, by 2.5 Å more than the covalent radii's sum and at least 4 Å, or by 0.8 Å less once it's over the whole slab and pulled by under 0.2 eV/Å. One that does neither in 1.6 ps or 700 steps, or that nears the slab's next image, counts as not leaving. One that is clear counts as leaving if it has energy to spare. That is its kinetic energy along the normal, less the binding that remains and the numerical drift of the total energy, of which a hot molecule, or one with atoms that weren't kicked, is charged only its rise's share. The binding comes from the slab and the fragment calculated apart, each neutral and as it stands. Kicks are tried until one that takes it off and one that doesn't lie within 6%. That assumes that a stronger kick never does less, which can fail where the atom runs into others or can take them with it. Where that seemed likely, a weaker kick was tried too.", "limits": "This is one site and one direction, and counts only the first flight. What leaves is taken to be neutral, and the electrons stay in their lowest state that was found. Their total spin is free to change, which a real flight may be too quick for, and would then cost more. There are no vibrations, which would spread the threshold, and no spin–orbit coupling, which would lower it for a heavy open-shell atom. It isn't the ion energy at which sputtering begins, since an ion passes on only part of its energy, and that has to be turned outwards.", "check_against_measurements": "Three thresholds in r²SCAN were checked against electron-beam damage. A threshold's largest part is the energy to free an atom, which was checked by 24 elements' cohesive energies, without zero-point or spin–orbit terms. In r²SCAN those are a mean of 0.36 eV (6%) off, and the differences between elements 0.51 eV (25%), of which 94% have the right sign. The three thresholds meet the marks that were set beforehand, and those differences miss theirs, of 20%. Neither check has a surface of this sort, so it's unchecked.", "slab": "Ge₂₈H₂₄Si₂₈, over 122 Å². The slab was cut from the bulk crystal, with 7 atomic layers and an H-capped back. The lowest 2 layers and their H are held. The alloy is one random arrangement, with each layer half Ge and every dimer Si–Ge, whereas Ge gathers at a real face. Its lattice is r²SCAN+rVV10's, from our DFT code. Its free atoms were relaxed in r²SCAN in VASP, to a largest force of 0.03 eV/Å.", "threshold_in_r²SCAN": {"eV": 7.88, "between_eV": [7.673, 8.095], "found": "as the middle of those two kicks, to within 2.7%", "the_Si_leaves_just_above_it_as": "SiH", "ratio_to_the_frozen_removal_energy": 1.21}, "the_kicked_atoms": {"about": "In r²SCAN, before the kick. Bonds are judged by distance, up to 1.25 times the covalent radii's sum, but none is counted between a compound's cations, and only one for an H on a non-metal. Bader's charges scatter by about 0.1 e between like atoms, and divide a bond between the host's own atoms unreliably.", "kicked_mass_Da": 29.1, "depth_of_the_Si_under_the_highest_atom_Å": 1.47, "bonds_to_the_rest_Å": {"Si–Ge": [2.38, 2.39, 2.44]}, "bonds_within_the_group_Å": {"Si–H": [1.49]}, "Bader_charges_e": {"the_kicked_Si": 0.91, "the_whole_group": 0.3, "mean_of_the_atoms_that_hold_it": {"Ge": -0.13}}, "the_slab's_gap_on_these_k_points_eV": 1.71}, "frozen_removal_energy": {"about": "The energy to take the kicked atoms far away with every atom frozen, theirs and the slab's, as single points on the r²SCAN structure. The slab and the free atoms are each neutral, and each the lowest that a few starting spins led to. The other methods start from r²SCAN's electronic states, and only rVV10 has long-range dispersion. Nothing relaxes, so it's more than a desorption energy.", "eV": {"r²SCAN": 6.52, "r²SCAN+rVV10": 6.67, "PBEsol": 6.53, "RPBE": 5.66, "HSE06": 6.6}, "the_methods": "agree that it costs energy", "spread_eV": 1.02, "spread_%_of_r²SCAN's": 15.6, "moments_in_r²SCAN_μB": {"free SiH": 1, "the slab that is left": 1.0}}, "trials_in_r²SCAN": [{"kick_eV": 7.673, "outcome": "the Si turned back", "after_fs": 161, "steps_calculated": 134, "highest_rise_of_the_group's_centre_Å": 2.78, "gained_by_changes_of_spin_state_eV": 0.03, "drift_of_the_total_energy_%_of_the_kick": -0.7}, {"kick_eV": 8.095, "outcome": "SiH leaves", "after_fs": 224, "steps_calculated": 178, "highest_rise_of_the_group's_centre_Å": 4.46, "kinetic_energy_along_the_normal_eV": 0.14, "binding_that_remains_eV": 0.07, "spare_eV": 0.08, "gained_by_changes_of_spin_state_eV": 0.03, "drift_of_the_total_energy_%_of_the_kick": -0.8}, {"kick_eV": 8.54, "outcome": "SiH leaves", "after_fs": 160, "steps_calculated": 145, "highest_rise_of_the_group's_centre_Å": 4.47, "kinetic_energy_along_the_normal_eV": 0.49, "binding_that_remains_eV": 0.08, "spare_eV": 0.42, "gained_by_changes_of_spin_state_eV": 0.02, "drift_of_the_total_energy_%_of_the_kick": -0.3}, {"kick_eV": 10.4, "outcome": "SiH leaves", "after_fs": 110, "steps_calculated": 100, "highest_rise_of_the_group's_centre_Å": 4.96, "kinetic_energy_along_the_normal_eV": 2.15, "binding_that_remains_eV": 0.03, "spare_eV": 2.15, "gained_by_changes_of_spin_state_eV": 0.03, "drift_of_the_total_energy_%_of_the_kick": -0.5}], "the_slowest_flight_that_left": {"about": "In r²SCAN, after the kick of 8.095 eV. The rise, the kinetic energy and the pull are along the normal, for the centre of mass of the kicked atoms with any ligands that hung on them, less any that have broken away. Their moment is that within the PAW spheres, which hold only part of it.", "columns": ["fs", "rise_Å", "kinetic_energy_eV", "the_cell's_potential_energy_eV", "pull_back_eV_per_Å", "moment_μB"], "rows": [[8.74, 0.56, 5.58, 1.28, 3.41, 0.0], [16.92, 1.02, 3.78, 3.26, 4.24, 0.0], [29.1, 1.53, 1.89, 5.24, 2.4, 0.0], [45.59, 2.03, 1.02, 5.7, 1.45, 0.0], [68.07, 2.51, 0.46, 6.12, 0.63, 0.18], [100.56, 3.02, 0.32, 6.7, 0.17, 0.25], [138.88, 3.51, 0.23, 6.89, -0.18, 0.26], [178.57, 4.0, 0.19, 6.54, 0.35, 0.26]], "hardest_pull_eV_per_Å": 4.24, "at_a_rise_of_Å": 1.02, "as_SiH_comes_clear": {"angle_from_the_normal_deg": 59, "kinetic_energy_of_its_sideways_motion_eV": 0.4, "kinetic_energy_of_its_rotation_and_vibration_eV": 0.22, "kinetic_energy_of_the_slab_eV": 0.77, "largest_move_of_an_atom_of_the_slab_Å": 1.22}}, "tests_of_the_method": {"The frozen removal energy in r²SCAN on a Γ-centred 3×3 mesh": {"eV": 6.51, "difference_eV": -0.01, "difference_%": -0.1}}, "structure": {"about": "In Å, with atoms counted from 0.", "cell": [[11.067, 0.0, 0.0], [0.0, 11.067, 0.0], [0.0, 0.0, 24.6]], "symbols": ["Si", "Si", "Ge", "Si", "Ge", "Si", "Ge", "Ge", "Ge", "Si", "Ge", "Si", "Si", "Si", "Ge", "Ge", "Si", "Ge", "Ge", "Si", "Ge", "Si", "Si", "Ge", "Si", "Ge", "Si", "Ge", "Si", "Ge", "Ge", "Si", "Ge", "Si", "Si", "Ge", "Si", "Ge", "Ge", "Si", "Ge", "Si", "Si", "Ge", "Ge", "Ge", "Si", "Si", "Si", "Ge", "Si", "Ge", "Si", "Ge", "Si", "Ge", "H", "H", "H", "H", "H", "H", "H", "H", "H", "H", "H", "H", "H", "H", "H", "H", "H", "H", "H", "H", "H", "H", "H", "H"], "positions": [[8.3, 5.533, 2.959], [0.0, 8.3, 2.959], [8.3, 0.0, 2.959], [0.0, 2.767, 2.959], [2.767, 5.533, 2.959], [5.533, 8.3, 2.959], [2.767, 0.0, 2.959], [5.533, 2.767, 2.959], [9.683, 4.15, 4.343], [1.383, 6.917, 4.343], [9.683, 9.683, 4.343], [1.383, 1.383, 4.343], [4.15, 4.15, 4.343], [6.917, 6.917, 4.343], [4.15, 9.683, 4.343], [6.917, 1.383, 4.343], [0.055, 5.512, 5.702], [2.754, 8.278, 5.742], [11.064, 0.047, 5.761], [2.722, 2.809, 5.672], [5.534, 5.534, 5.721], [8.256, 8.3, 5.685], [5.55, 11.046, 5.715], [8.334, 2.74, 5.787], [1.366, 4.125, 7.134], [4.163, 6.92, 7.224], [1.399, 9.705, 7.058], [4.115, 1.384, 6.985], [6.936, 4.166, 7.061], [9.664, 6.899, 6.986], [6.907, 9.665, 7.171], [9.717, 1.401, 7.233], [2.729, 5.491, 8.616], [5.537, 8.306, 8.647], [2.767, 11.056, 8.361], [5.536, 2.775, 8.365], [8.276, 5.544, 8.36], [11.053, 8.326, 8.363], [8.342, 11.059, 8.639], [0.038, 2.762, 8.582], [4.227, 4.078, 9.95], [6.988, 6.837, 9.846], [4.083, 9.777, 9.839], [6.827, 1.436, 9.937], [9.633, 4.238, 9.854], [1.286, 6.985, 9.929], [9.784, 9.611, 9.916], [1.457, 1.285, 9.824], [6.066, 5.081, 11.116], [8.8, 7.782, 11.122], [4.993, 0.453, 11.114], [7.776, 3.325, 11.162], [10.526, 6.05, 11.139], [2.265, 8.878, 11.125], [0.508, 10.594, 11.073], [3.258, 2.177, 11.147], [7.483, 4.721, 2.046], [9.133, 6.326, 2.044], [0.831, 9.102, 2.049], [10.237, 7.505, 2.044], [7.467, 10.225, 2.018], [9.121, 0.841, 2.006], [10.257, 1.954, 2.036], [0.807, 3.582, 2.037], [3.584, 6.371, 2.0], [1.93, 4.685, 2.029], [6.342, 9.119, 2.042], [4.724, 7.488, 2.036], [1.928, 10.234, 2.017], [3.598, 0.842, 2.015], [6.372, 3.599, 2.017], [4.704, 1.916, 2.021], [5.721, 5.489, 12.507], [8.372, 8.155, 12.558], [5.344, 0.043, 12.503], [8.187, 2.981, 12.611], [10.865, 5.653, 12.534], [2.665, 8.533, 12.577], [0.165, 11.002, 12.465], [2.829, 2.523, 12.589]], "held_atoms": [0, 1, 2, 3, 4, 5, 6, 7, 8, 9, 10, 11, 12, 13, 14, 15, 56, 57, 58, 59, 60, 61, 62, 63, 64, 65, 66, 67, 68, 69, 70, 71], "kicked_atoms": [52, 76], "direction_of_the_kick": [-0.159, -0.392, 0.906], "moves_of_over_0.2_Å_by_the_end_of_the_trial_at_8.095_eV": {"Ge 37": [-0.09, -0.13, 0.22], "Si 42": [-0.1, -0.15, 0.15], "Ge 44": [0.34, 0.25, 0.09], "Ge 45": [-0.33, -0.47, 0.09], "Ge 49": [-0.52, 0.47, 0.23], "Ge 51": [0.3, 0.11, 0.07], "Si 52": [-3.3, -1.82, 4.53], "Ge 53": [-0.19, -0.38, 0.13], "H 72": [0.09, -0.17, 0.14], "H 73": [-0.89, 0.83, -0.1], "H 75": [0.35, -0.04, 0.0], "H 76": [-4.25, -2.77, 2.64], "H 77": [-0.12, -0.3, 0.13], "H 78": [0.12, -0.09, 0.16]}}, "run_times": ["r²SCAN relaxation in VASP (80 atoms): 371 s on 32 vCPUs (AMD EPYC).", "single point in VASP (r²SCAN), 7 runs (78 to 80 atoms): 66 to 565 s each on 32 vCPUs (AMD EPYC, Intel Xeon).", "single points of a free atom or molecule in VASP, in several spin states (r²SCAN), 4 runs (2 atoms): 28 to 41 s each on 16 vCPUs (AMD EPYC, Intel Xeon).", "a leg of a r²SCAN trajectory in VASP, 11 runs (80 atoms): 961 to 4,590 s each on 32 vCPUs (AMD EPYC, Intel Xeon).", "single points in VASP (r²SCAN, r²SCAN+rVV10, PBEsol, RPBE), 2 runs (78 to 80 atoms): 171 to 259 s each on 32 vCPUs (AMD EPYC).", "single points of a free atom or molecule in VASP, in several spin states (r²SCAN, r²SCAN+rVV10, PBEsol, RPBE) (2 atoms): 58 s on 16 vCPUs (AMD EPYC).", "r²SCAN single point in VASP, with Bader's charges by critic2 (80 atoms): 160 s on 32 vCPUs (AMD EPYC).", "single points in VASP (r²SCAN, HSE06), 2 runs (78 to 80 atoms): 586 to 1,466 s each on 32 vCPUs (AMD EPYC).", "single points of a free atom or molecule in VASP, in several spin states (r²SCAN, HSE06) (2 atoms): 139 s on 16 vCPUs (AMD EPYC)."]}